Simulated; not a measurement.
{"material": "amorphous SiO₂/largely crystalline HfO₂ with an oxide layer of 75% La and 25% Zr", "family": "dipole layers between amorphous silica and largely crystalline hafnia", "design": {"dopant": "La", "codopant": "Zr", "share": 25}, "added_cations_1e14_per_cm2": {"La": 5.44, "Zr": 1.81}, "method": "Learned potentials made this structure. NEP89 quenched the two films, and PET-MAD relaxed them, and then, with every mass set to 25 u, melted the middle of the stack at 5000 K, held it at 3200 K for 4.5 ps, cooled it to 1400 K in 9 ps and then to 100 K, and relaxed it. r²SCAN at 500 eV (PAW, Γ point, dipole correction) then relaxed it for up to 12 steps, towards 0.12 eV/Å. Atoms tagged 0 stayed where the potentials put them, and those tagged 2 moved as one body. The undoped stacks' and crystalline oxides' values were calculated beforehand in the DFT code, with the same PAW files. A threshold shift is the vacuum step of a blank, which is the same stack with a layer of HfO₂, less this stack's.", "check_against_measurements": "This method missed its check: for six elements, differences between mean shifts were 0.32 V off, where 0.25 was allowed and predicting no change gives 0.44. That supports a large change's direction, and not its size. The other quantities are unchecked. No measured shift was compared for Zr.", "limits": "There is no silicon channel, gate metal or fixed charge, and the layer was put at the interface by hand. The potentials have no explicit long-range electrostatics. PET-MAD's energies favour large dipoles more than r²SCAN's do, so it probably exaggerates differences between layers. The slab's free faces can set its gap. The melt's height is fixed by an assumed volume for each oxide, which the added thickness mostly repeats.", "note": "This is one small glass. Its step scatters from glass to glass by 0.6 to 1.2 V, depending on the layer, so only the mean of many is a prediction. A state's shares are as the DFT code divides it among the atoms, and another division would give other shares.", "zero_of_the_shifts": "The blank only adds HfO₂ to HfO₂, which should shift nothing, yet its vacuum step lies 0.26 ± 0.05 V from that of the stack with no layer, for an unknown cause. So the zero of these shifts is unsure by about that much, and those from the blank were mostly more negative than the measured ones.", "threshold_shift_of_all_cells_V": {"mean": -0.582, "standard_error": 0.071, "cells": 128, "mean_from_the_stack_with_no_layer": -0.317}, "r2SCAN": {"vacuum_step_hafnia_less_silica_eV": -0.958, "slab_gap_eV": 4.171, "highest_filled_state_shares": {"O": 0.95, "Si": 0.0, "Hf": 0.05, "La": 0.0, "Zr": 0.0}, "lowest_empty_state_shares": {"O": 0.41, "Si": 0.01, "Hf": 0.07, "La": 0.26, "Zr": 0.25}, "threshold_shift_V": -0.504, "largest_force_left_eV_per_angstrom": 0.226, "dopants": {"La": {"effective_coordination_number": 5.84, "oxygen_bond_angstrom": 2.475, "share_of_its_oxygens_on_Si": 0.55, "share_of_its_oxygens_on_Hf": 0.45}, "Zr": {"effective_coordination_number": 5.12, "oxygen_bond_angstrom": 2.07, "share_of_its_oxygens_on_Si": 0.36, "share_of_its_oxygens_on_Hf": 0.64}}, "Si_O_Si_bridges": 41, "oxygens_on_one_Si": 14, "O_O_bonds": 0}, "structure_from_the_learned_potentials": {"cell_angstrom": [10.5, 10.5, 30.0], "elements": "O Si O O O O O O O O O O O Si Si Si O O Si Si O O O O Si Si O Si Si O Si O Si O O O O Si O Si Si O O O Si O O O O O Si O O O O O O O Si O Si O Si O O Si Si Si Si O O O Hf O O Hf Hf O O O O O O O O O O O O Hf O O O Hf O Hf O O O O O O Hf O Hf O O Hf Hf Hf O O Hf O O O Hf Hf O O O O Hf O Hf Hf O Hf O Hf O Hf O O Hf Hf O O O Hf O O O Hf La O La La O La Zr O O O O O O O Zr La O O O La O", "tags": "011001110001000011001101111100011001001110000010100101100001111000110011111211222221112122211112112122211122112122221122112121221122211222111212111111111111111111111", "positions_angstrom": [[9.02, 7.674, 6.346], [8.085, 7.99, 12.552], [4.046, 8.002, 10.442], [6.569, 7.898, 8.956], [5.704, 0.952, 7.998], [4.441, 6.365, 12.716], [7.107, 6.68, 12.706], [2.365, 1.574, 10.314], [7.184, 9.766, 6.408], [5.627, 4.313, 5.78], [6.888, 3.154, 7.665], [4.384, 0.268, 14.549], [9.786, 10.264, 6.306], [10.114, 6.482, 6.684], [3.222, 9.884, 6.626], [6.782, 3.162, 6.036], [1.416, 6.74, 15.513], [0.527, 4.343, 14.793], [4.653, 4.762, 7.046], [9.652, 3.538, 6.321], [5.696, 5.855, 10.612], [2.082, 7.17, 11.441], [3.261, 10.345, 8.178], [5.703, 2.334, 10.074], [5.877, 5.757, 12.199], [2.46, 7.932, 9.958], [1.845, 9.434, 10.016], [1.518, 8.278, 15.997], [9.175, 4.836, 8.943], [6.327, 1.685, 5.546], [5.993, 0.391, 6.474], [6.947, 10.41, 10.164], [3.632, 7.561, 11.981], [0.166, 2.249, 6.179], [3.303, 5.57, 6.621], [0.171, 1.097, 11.83], [5.41, 5.811, 8.012], [2.508, 6.942, 7.038], [7.259, 1.866, 12.042], [7.214, 3.086, 13.14], [7.605, 9.01, 9.615], [2.224, 7.022, 8.631], [3.272, 8.268, 6.546], [9.987, 6.098, 8.276], [8.67, 9.215, 6.837], [1.891, 0.118, 6.005], [8.22, 8.33, 10.951], [4.352, 3.371, 7.882], [7.619, 9.283, 13.41], [10.084, 5.055, 5.874], [0.534, 0.724, 6.708], [9.798, 4.592, 10.419], [1.067, 7.062, 6.327], [3.735, 8.848, 12.932], [6.107, 4.253, 12.739], [8.748, 9.251, 8.458], [8.274, 3.358, 5.465], [9.363, 3.619, 7.904], [5.638, 2.512, 8.471], [2.558, 0.694, 12.749], [6.247, 1.1, 11.024], [2.801, 3.427, 15.304], [1.647, 1.67, 11.813], [4.597, 10.316, 5.906], [0.81, 0.624, 8.338], [6.348, 6.304, 9.212], [3.963, 10.459, 13.03], [1.519, 3.129, 14.327], [2.168, 0.381, 9.228], [7.698, 5.417, 9.207], [9.58, 7.566, 13.0], [1.701, 3.147, 12.643], [0.319, 7.464, 19.144], [9.245, 3.356, 18.805], [7.213, 9.143, 20.863], [2.039, 0.766, 24.103], [2.121, 10.073, 20.415], [2.069, 8.544, 19.12], [3.788, 7.165, 24.534], [3.788, 9.972, 24.475], [7.286, 9.974, 24.483], [7.29, 1.915, 24.533], [3.788, 4.723, 24.48], [10.488, 1.277, 17.346], [7.43, 3.53, 20.81], [3.837, 5.76, 16.805], [9.028, 4.769, 22.527], [4.842, 9.174, 18.568], [9.037, 7.491, 22.719], [9.037, 0.769, 24.105], [5.537, 10.017, 22.521], [8.466, 0.636, 18.983], [0.279, 8.566, 17.084], [5.345, 9.907, 20.355], [0.246, 8.737, 20.884], [2.038, 6.017, 24.107], [1.714, 6.121, 18.331], [3.688, 6.121, 20.096], [9.027, 10.018, 22.521], [2.24, 0.973, 18.769], [7.286, 4.725, 24.488], [5.537, 4.769, 22.526], [5.539, 0.768, 24.106], [9.089, 8.601, 18.946], [5.555, 5.217, 20.265], [3.769, 8.777, 20.968], [3.788, 1.913, 24.533], [0.289, 3.354, 23.007], [0.479, 2.189, 19.121], [2.074, 4.902, 20.306], [2.036, 4.765, 22.524], [2.048, 3.552, 18.681], [3.79, 8.603, 23.004], [2.039, 2.238, 22.715], [5.538, 7.49, 22.721], [2.035, 10.014, 22.52], [3.751, 7.508, 18.361], [9.137, 4.87, 20.28], [0.286, 9.973, 24.472], [0.289, 7.165, 24.533], [5.826, 1.223, 19.542], [0.272, 0.704, 20.432], [0.289, 8.602, 23.003], [3.743, 0.779, 20.705], [7.288, 3.358, 23.01], [9.066, 9.914, 20.487], [7.29, 7.167, 24.535], [3.789, 3.354, 23.007], [0.378, 3.509, 20.818], [7.337, 2.412, 19.044], [0.29, 1.914, 24.532], [9.037, 6.019, 24.11], [5.54, 2.241, 22.721], [7.448, 6.025, 20.143], [7.545, 6.914, 18.035], [5.539, 6.018, 24.111], [9.038, 2.242, 22.719], [0.287, 4.723, 24.478], [0.367, 6.048, 20.608], [3.954, 2.204, 19.257], [3.752, 3.624, 20.81], [2.038, 7.488, 22.717], [5.577, 3.775, 18.854], [7.288, 8.608, 23.007], [9.105, 2.821, 15.805], [0.81, 1.738, 14.735], [5.505, 3.94, 16.373], [10.168, 10.173, 13.508], [7.247, 5.502, 16.733], [6.578, 10.355, 15.281], [9.257, 9.992, 17.298], [6.786, 2.455, 14.569], [8.835, 0.381, 15.46], [7.593, 8.807, 16.856], [2.962, 8.579, 16.669], [4.243, 2.019, 17.249], [8.671, 3.747, 13.374], [9.379, 6.067, 18.509], [2.044, 5.16, 16.552], [10.22, 5.291, 12.473], [7.24, 2.385, 17.075], [1.301, 9.435, 14.896], [5.629, 6.653, 18.675], [2.579, 0.74, 16.339], [5.048, 0.46, 11.923]]}, "structure_after_r2SCAN": {"cell_angstrom": [10.5, 10.5, 30.0], "elements": "O Si O O O O O O O O O O O Si Si Si O O Si Si O O O O Si Si O Si Si O Si O Si O O O O Si O Si Si O O O Si O O O O O Si O O O O O O O Si O Si O Si O O Si Si Si Si O O O Hf O O Hf Hf O O O O O O O O O O O O Hf O O O Hf O Hf O O O O O O Hf O Hf O O Hf Hf Hf O O Hf O O O Hf Hf O O O O Hf O Hf Hf O Hf O Hf O Hf O O Hf Hf O O O Hf O O O Hf La O La La O La Zr O O O O O O O Zr La O O O La O", "tags": "011001110001000011001101111100011001001110000010100101100001111000110011111211222221112122211112112122211122112122221122112121221122211222111212111111111111111111111", "positions_angstrom": [[9.02, 7.674, 6.346], [8.032, 7.957, 12.541], [4.028, 7.924, 10.432], [6.569, 7.898, 8.956], [5.704, 0.952, 7.998], [4.337, 6.209, 12.663], [6.965, 6.733, 12.738], [2.529, 1.552, 10.264], [7.184, 9.766, 6.408], [5.627, 4.313, 5.78], [6.888, 3.154, 7.665], [4.703, 0.113, 14.417], [9.786, 10.264, 6.306], [10.114, 6.482, 6.684], [3.222, 9.884, 6.626], [6.782, 3.162, 6.036], [1.901, 6.665, 14.758], [0.752, 4.289, 14.587], [4.653, 4.762, 7.046], [9.652, 3.538, 6.321], [5.689, 5.837, 10.596], [2.024, 7.158, 11.42], [3.261, 10.345, 8.178], [5.738, 2.334, 10.063], [5.838, 5.72, 12.182], [2.453, 7.927, 9.952], [1.853, 9.43, 10.01], [1.879, 8.078, 15.548], [9.175, 4.836, 8.943], [6.327, 1.685, 5.546], [5.993, 0.391, 6.474], [7.079, 10.435, 10.097], [3.596, 7.471, 11.966], [0.166, 2.249, 6.179], [3.303, 5.57, 6.621], [0.387, 0.922, 11.695], [5.41, 5.811, 8.012], [2.508, 6.942, 7.038], [7.378, 1.887, 11.938], [7.361, 3.117, 13.016], [7.627, 8.983, 9.611], [2.224, 7.022, 8.631], [3.272, 8.268, 6.546], [9.987, 6.098, 8.276], [8.67, 9.215, 6.837], [1.891, 0.118, 6.005], [8.214, 8.253, 10.926], [4.352, 3.371, 7.882], [7.66, 9.302, 13.331], [10.084, 5.055, 5.874], [0.534, 0.724, 6.708], [9.836, 4.59, 10.388], [1.067, 7.062, 6.327], [3.799, 8.773, 12.868], [6.174, 4.223, 12.679], [8.748, 9.251, 8.458], [8.274, 3.358, 5.465], [9.363, 3.619, 7.904], [5.638, 2.512, 8.471], [2.801, 0.704, 12.753], [6.355, 1.095, 10.961], [2.96, 3.174, 15.042], [1.829, 1.562, 11.756], [4.597, 10.316, 5.906], [0.81, 0.624, 8.338], [6.348, 6.304, 9.212], [4.176, 10.356, 12.932], [1.615, 2.983, 14.112], [2.168, 0.381, 9.228], [7.698, 5.417, 9.207], [9.532, 7.48, 12.956], [1.824, 3.07, 12.471], [0.791, 6.946, 18.713], [9.687, 2.841, 18.394], [7.694, 8.608, 20.484], [2.526, 0.26, 23.716], [2.595, 9.519, 20.023], [2.566, 7.976, 18.723], [4.275, 6.658, 24.148], [4.275, 9.465, 24.089], [7.774, 9.467, 24.096], [7.777, 1.409, 24.147], [4.276, 4.216, 24.094], [11.01, 0.676, 17.076], [7.924, 3.036, 20.451], [4.272, 5.617, 16.213], [9.516, 4.262, 22.14], [5.397, 8.666, 18.121], [9.525, 6.984, 22.333], [9.525, 0.262, 23.719], [6.024, 9.51, 22.135], [8.914, 0.128, 18.632], [0.681, 7.989, 16.696], [5.836, 9.37, 19.976], [0.748, 8.21, 20.487], [2.526, 5.51, 23.721], [2.091, 5.594, 17.743], [4.116, 5.605, 19.572], [9.515, 9.511, 22.135], [2.708, 0.427, 18.445], [7.774, 4.218, 24.102], [6.025, 4.262, 22.14], [6.027, 0.261, 23.72], [9.57, 8.082, 18.574], [5.99, 4.736, 19.892], [4.27, 8.238, 20.559], [4.276, 1.406, 24.146], [0.777, 2.847, 22.621], [0.934, 1.65, 18.805], [2.558, 4.366, 19.968], [2.523, 4.258, 22.138], [2.543, 2.949, 18.477], [4.278, 8.096, 22.618], [2.527, 1.732, 22.329], [6.026, 6.983, 22.335], [2.523, 9.507, 22.133], [4.232, 7.069, 17.857], [9.603, 4.369, 19.888], [0.774, 9.466, 24.086], [0.777, 6.658, 24.146], [6.291, 0.668, 19.163], [0.74, 0.178, 20.103], [0.776, 8.095, 22.617], [4.226, 0.23, 20.358], [7.776, 2.852, 22.624], [9.552, 9.38, 20.101], [7.777, 6.66, 24.149], [4.277, 2.847, 22.62], [0.789, 3.005, 20.456], [7.783, 1.887, 18.743], [0.778, 1.407, 24.146], [9.524, 5.512, 23.724], [6.028, 1.734, 22.335], [7.884, 5.534, 19.74], [8.025, 6.407, 17.635], [6.027, 5.511, 23.724], [9.526, 1.735, 22.332], [0.775, 4.216, 24.092], [0.87, 5.524, 20.175], [4.396, 1.671, 18.942], [4.266, 3.147, 20.479], [2.526, 6.981, 22.331], [6.021, 3.249, 18.573], [7.775, 8.101, 22.621], [9.241, 2.855, 15.64], [0.79, 1.678, 14.525], [5.79, 3.663, 16.196], [10.118, 10.076, 13.323], [7.858, 4.879, 16.361], [6.69, 10.232, 15.615], [9.718, 9.51, 16.908], [7.002, 2.483, 14.455], [8.998, 0.103, 15.365], [8.02, 8.266, 16.565], [3.308, 8.345, 16.257], [4.697, 1.534, 16.923], [8.813, 3.798, 13.211], [9.832, 5.546, 18.138], [2.42, 5.098, 15.884], [10.419, 5.367, 12.377], [7.511, 1.878, 16.812], [1.394, 9.353, 14.688], [6.08, 6.039, 18.149], [2.784, 0.576, 15.98], [5.175, 0.352, 11.775]]}, "run_times": ["melt and quench of 2 cells with the learned potential PET-MAD, 64 runs (165 atoms): 2,070 to 5,464 s each on 4 vCPUs (AMD EPYC, Intel Xeon).", "r²SCAN relaxation, 128 runs (165 atoms): 116 to 907 s each on 16 vCPUs (AMD EPYC, Intel Xeon).", "HSE06 single point, 4 runs (165 atoms): 551 to 879 s each on 16 vCPUs (AMD EPYC, Intel Xeon)."]}